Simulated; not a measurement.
{"step": "HCOOH* → COOH* + H*", "covered_by": "(Cp)*, 3 in the cell, or 1.9 a nm²", "abbreviations": {"Cp": "cyclopentadienyl, C5H5"}, "face": "Ru(0001)", "about": "Part of a network of reactions for the thermal atomic layer deposition of Ru on itself. The slab was cut from the crystal at rev-vdW-DF2's lattice (a = 2.711, c = 4.276 Å), and is 6.4 Å thick, with its lowest 50% of atoms held. In rev-vdW-DF2's tests of this slab with Cl, CO and an adatom, a finer k-mesh than the energies' moved an energy of adsorption by up to 0.01 eV (0.5%), a wider cell (where the site was the same) by 0.01 eV (0.6%), and more held layers by 0.07 eV (3.3%), where the percentages are of those energies' mean size.", "method": "Plane-wave PAW DFT in our DFT code. rev-vdW-DF2 made the structures and vibrations, from starts that learned potentials proposed, and r²SCAN+rVV10, optB88-vdW and RPBE are single points on those structures. optB88-vdW is close kin to rev-vdW-DF2, so their agreement shows little. RPBE has no dispersion, so it binds large fragments too weakly, to the slab and to each other. A star marks what is adsorbed. Energies are electronic, with no zero-point energy unless they say so. PET-MAD ran with D3 dispersion. The slab is Ru100, with its lowest 50 atoms held, in a cell of 1.59 nm² by 22.5 Å, with a dipole correction. Its k-mesh is 2×2 shifted for structures and 3×3 shifted for energies, which are extrapolated from a Gaussian smearing of 0.2 eV. Each energy had a search for lower electronic states. rev-vdW-DF2's also tested for a magnet, and the other methods have spin only where it found one. In a bond or a structure the slab's atoms are marked (s) and the layer's (l), and z is from the slab's highest atom under the layer alone. Atoms count as bonded within 1.22 times the sum of their covalent radii plus 0.1 Å, and hollows of different stacking aren't told apart. Wavenumbers are with the slab held still, so by the reduced mass the stretch of a bond to one of its atoms is too low, by up to about half where that atom is much the lighter. The layer is held still too, so the stretch of a heavy atom's bond to one of its light atoms can be several times too low. The layer's copies are spectators, and whatever the equation names is added to them. Every structure has that same count, which stay whole on the slab but are arranged anew, and its energy is taken against the layer alone, as its own search arranged it, which needn't be the lowest way. What is added can squeeze the spectators into the rest of a small cell, which can cost more than on a wide face at this coverage. Only a metal atom that is added, bare or in a complex, may bond to spectators, and not if one of its ligands is their like. Any other bond to one counts as another species, and so as another step. Whether such a layer would form, or last at a process's temperature, isn't tested here. Each reactant and product is at its lowest found, in a cell of its own with the whole layer.", "the_layer_alone_in_rev-vdW-DF2": {"copies_by_their_bonds": {"C to 1 Ru (×5)": 3}}, "search": "The learned potential PET-MAD began 18 scans and 40 guesses with the bonds half made, tried tops in 64 further arrangements of the spectators, and refined the lowest. DFT tried 3 of its lowest paths, and a lower one may exist. Moves between sites, of the spectators too, are taken to be faster than the step.", "known_errors": ["Against 15 barriers of small molecules on Ru, Rh, Ir and NiAl, derived from measurements (three are those of functionals that match molecular beams, one of them RPBE), the mean absolute error was 0.41 eV (46% of the mean size) in rev-vdW-DF2, 0.50 (55%) in r²SCAN+rVV10, 0.35 (39%) in optB88-vdW and 0.16 (18%) in RPBE. On average rev-vdW-DF2 put the 7 from the gas 0.56 eV (77%) too low, the 5 splittings on the surface 0.29 eV (31%) too low and the 3 recombinations 0.28 eV (22%) too high. In rev-vdW-DF2, 29 differences between them of over 0.2 eV (0.87 on average) were 58% off, and 86% had the right sign. So rev-vdW-DF2 missed our pass mark (0.2 eV and 25%, with differences under 50% off and 85% right in sign). RPBE met it. Trends between faces are barely tested. No measured case had a halogen, a precursor or a large ligand, or was on Mo or a silicide.", "That check is of clean faces. Among spectators only two values were checked, water's binding among O on Ru and CO's barrier to burning among O on Rh (with 0.44 of a layer, against the measured 0.5), and the mean absolute error was 0.18 eV (20% of the mean size) in rev-vdW-DF2, 0.33 (37%) in r²SCAN+rVV10, 0.18 (21%) in optB88-vdW and 0.27 (30%) in RPBE. These are too few for a pass.", "A lower arrangement may exist. A fragment that is no step's reactant has seldom had such a start.", "Of 161 random states and tops on covered faces, a search twice as long from another seed found one lower by over 0.1 eV for 29 (18%), by 1.12 eV at most, and only a higher one for 25. It found one for 1 of the 2 that had none.", "In 14 random cases with no spin in the narrower cells, VASP's r²SCAN+rVV10 gave the saddles' heights over their two ends within 0.008 eV of this program's on average (1.0% of their mean size), and 0.04 eV at worst."], "outcome": "The top is a saddle that was converged on DFT's forces, with a negative curvature along its mode. DFT relaxations from its two sides gave the structures before and after it. Those could stop at 0.05 eV/Å, so either may be a shelf and no true minimum.", "top_above_the_reactants_eV": {"covered": {"rev-vdW-DF2": 0.17, "optB88-vdW": 0.3}, "clean": {"rev-vdW-DF2": 0.22, "r²SCAN+rVV10": 0.06, "optB88-vdW": 0.34, "RPBE": 0.55}}, "top_above_the_free_molecule_eV": {"covered": {"rev-vdW-DF2": -0.57, "r²SCAN+rVV10": -0.93, "optB88-vdW": -0.49, "RPBE": 0.62, "range": "1.55 eV, 238% of their mean size (0.44 eV without RPBE)", "signs": "differ, but only by RPBE's"}, "clean": {"rev-vdW-DF2": -0.62, "r²SCAN+rVV10": -0.96, "optB88-vdW": -0.52, "RPBE": 0.36}}, "top_above_the_products_eV": {"covered": {"rev-vdW-DF2": 1.06, "r²SCAN+rVV10": 1.01, "optB88-vdW": 1.11, "RPBE": 1.24, "range": "0.23 eV, 21% of their mean size (0.10 eV without RPBE)"}, "clean": {"rev-vdW-DF2": 0.96, "r²SCAN+rVV10": 0.91, "optB88-vdW": 0.98, "RPBE": 1.09}}, "reaction_energy_eV": {"covered": {"rev-vdW-DF2": -0.89, "optB88-vdW": -0.8, "signs": "agree"}, "clean": {"rev-vdW-DF2": -0.73, "r²SCAN+rVV10": -0.86, "optB88-vdW": -0.64, "RPBE": -0.55}}, "rise_of_the_top_from_the_clean_face_eV": {"rev-vdW-DF2": 0.04, "r²SCAN+rVV10": 0.03, "optB88-vdW": 0.03, "RPBE": 0.25, "range": "0.22 eV, of values near zero (0.01 eV without RPBE)", "signs": "too near zero to tell"}, "rates": {"about": "By transition-state theory, at kT/h over the highest in free energy of the top and the two sides, with no tunnelling, diffusion or count of equivalent paths. Where two fragments meet, a constant is per site, and is to be multiplied by both coverages. The adsorbate's atoms vibrate harmonically on a rigid slab, with imaginary modes and those under 50 cm⁻¹ raised to that, which understates the entropy of what is loosely bound. They leave out the layer's own vibrations and the entropy of its arrangements.", "°C": [200, 300, 400], "forward": {"rev-vdW-DF2_zero_point_change_to_the_top_eV": -0.12, "rev-vdW-DF2_prefactor_over_the_top_at_300_°C_per_s": "1.4e+12", "log10_rate_constant_per_s": {"rev-vdW-DF2": [11.6, 11.7, 11.8], "r²SCAN+rVV10": [13.0, 13.1, 13.1], "optB88-vdW": [10.1, 10.5, 10.8], "RPBE": [7.6, 8.4, 9.0], "range": [5.4, 4.7, 4.1], "range_without_RPBE": [2.9, 2.6, 2.3]}}, "backward": {"rev-vdW-DF2_zero_point_change_to_the_top_eV": -0.02, "rev-vdW-DF2_prefactor_over_the_top_at_300_°C_per_s": "3.3e+12", "log10_rate_constant_per_s": {"rev-vdW-DF2": [1.4, 3.4, 4.8], "r²SCAN+rVV10": [1.4, 3.6, 5.1], "optB88-vdW": [0.9, 3.0, 4.4], "RPBE": [-0.5, 1.8, 3.4], "range": [1.9, 1.8, 1.7], "range_without_RPBE": [0.5, 0.6, 0.7]}}, "from_the_gas": {"about": "Of an ideal gas that is trapped at every collision, and then either leaves or takes this step, on 15 sites a nm². It assumes a free way to where the path begins, which may be a ready hole in the layer, so the real chance may be orders of magnitude lower.", "collisions_per_site_and_s_at_10_Pa": [12000.0, 11000.0, 10000.0], "log10_chance_per_collision_if_the_way_in_is_free": {"rev-vdW-DF2": [0.0, 0.0, -0.1], "r²SCAN+rVV10": [0.0, 0.0, 0.0], "optB88-vdW": [0.0, -0.1, -0.3], "RPBE": [-10.2, -9.1, -8.3], "range": [10.2, 9.1, 8.3], "range_without_RPBE": [0.0, 0.1, 0.3]}}}, "in_rev-vdW-DF2": {"apart": {"HCOOH*": "O to 1 Ru", "H*": "H to 3 Ru", "COOH*": "O to 1 Ru; C to 1 Ru"}, "along_the_path": {"before": {"eV_against_the_top_on_the_structures_mesh": -0.07, "parting_C2–H3_Å": 1.13, "bonded": "O to 1 Ru (×2); C to 2 Ru"}, "top": {"eV_against_the_top_on_the_structures_mesh": 0.0, "parting_C2–H3_Å": 1.4, "bonded": "O to 1 Ru (×2); C to 3 Ru; H to 1 Ru"}, "after": {"eV_against_the_top_on_the_structures_mesh": -0.76, "parting_C2–H3_Å": 2.95, "bonded": "O to 1 Ru (×2); C to 3 Ru; H to 3 Ru"}}, "at_the_top": {"bonds_to_the_slab_Å": {"O1–Ru(s)": [2.2], "C2–Ru(s)": [2.08, 2.33, 2.47], "H3–Ru(s)": [1.73], "O4–Ru(s)": [2.32]}, "own_bonds_Å": {"O1–C2": 1.28, "C2–H3": 1.4, "C2–O4": 1.44, "O4–H5": 0.98}, "bader_charge_e": -0.64, "bader_charges_e": {"O1": -1.1, "C2": 0.95, "H3": -0.03, "O4": -1.02, "H5": 0.56}, "work_function_eV": {"the_layer_alone": 3.97, "with_it": 3.89}, "wavenumbers_cm-1": "532i 122 162 214 253 317 515 561 668 755 821 1153 1333 1692 3502", "to_the_nearest_spectators_Å": ["H3–H(l) 2.14", "O4–H(l) 2.39", "O1–H(l) 2.55"], "structure_Å": "O1 0.00 0.00 2.08; C2 1.02 0.61 1.59; H3 2.27 0.01 1.76; O4 1.21 1.92 2.15; H5 0.39 2.10 2.66; Ru(s) -0.51 0.01 -0.06; Ru(s) 2.26 0.03 0.03; Ru(s) 0.86 2.43 -0.08; H(l) 1.71 -1.89 2.55; H(l) 1.86 4.19 2.55; H(l) -2.30 1.02 2.48"}}, "notes": ["Some of the clean face's values are from a cell of another width."], "doubts": ["The barrier to getting through the layer from the gas has no estimate here, and may be what limits this step."], "run_times": ["a search for a fragment's layers with the learned potential PET-MAD (180 atoms): 3,117 s on 16 vCPUs (AMD EPYC).", "anneals by molecular dynamics, and relaxations with a learned potential, and not DFT (130 atoms): 112 s on one shared H100.", "relaxations with a learned potential, and not DFT (130 atoms): 1 s on one shared H100.", "rev-vdW-DF2 relaxation of a slab in our DFT code, 4 runs (130 atoms): 353 to 556 s each on 16 vCPUs (AMD EPYC).", "rev-vdW-DF2 single point on a slab in our DFT code, with a search for lower electronic states, 4 runs (130 to 135 atoms): 76 to 1,208 s each on 16 vCPUs (AMD EPYC).", "a search for a fragment's poses with the learned potential PET-MAD (105 atoms): 618 s on 16 vCPUs (AMD EPYC).", "a search for a step's saddles with the learned potential PET-MAD, 2 runs (105 to 135 atoms): 1,559 to 4,894 s each on 16 vCPUs (Intel Xeon).", "a search for a fragment's poses among spectators with the learned potential PET-MAD (135 atoms): 630 s on 16 vCPUs (AMD EPYC).", "rev-vdW-DF2 search for a saddle and its ends in our DFT code, with the learned potential PET-MAD choosing the steps (135 atoms): 4,502 s on 16 vCPUs (Intel Xeon).", "r²SCAN+rVV10 single point on a slab in our DFT code, with a search for lower electronic states, 2 runs (130 to 135 atoms): 349 to 433 s each on 16 vCPUs (AMD EPYC).", "optB88-vdW single point on a slab in our DFT code, with a search for lower electronic states, 2 runs (130 to 135 atoms): 132 to 157 s each on 16 vCPUs (AMD EPYC).", "RPBE single point on a slab in our DFT code, with a search for lower electronic states, 2 runs (130 to 135 atoms): 126 to 282 s each on 16 vCPUs (AMD EPYC, Intel Xeon).", "rev-vdW-DF2 force constants of an adsorbate by finite differences in our DFT code (135 atoms): 3,144 s on 16 vCPUs (Intel Xeon)."]}